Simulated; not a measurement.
{"formula": "PuBr2", "space_group": "P6_3mc", "property": "magnetic ground state among collinear orders", "method": {"name": "r²SCAN+rVV10", "program": "dft", "known_error": "On compounds of Ce, Yb and the actinides in our tests, it told rightly whether a magnet has a net moment or is an antiferromagnet in 29 of 41, and gave moments to 30 of 43 that have no magnetic order."}, "notes": ["The moments are spins alone, and a site's is that within a sphere whose radius is about 0.4 of its atom's shortest bond.", "The values with spin–orbit coupling rest on a further run, with no atom moved and the spins started along c. All the others leave it out. A small change in an actinide's spin doesn't show that the coupling matters little.", "The polarisation is averaged over about 0.1 eV.", "A partly filled 5f shell has several states in r²SCAN, and a calculation can end in one that is up to 0.1 eV per atom above the lowest, with another gap and another ranking of the magnetic orders. In our tests, r²SCAN's volumes for metals with moments on plutonium ran from 6% too small to 10% too large. In our tests, r²SCAN put plutonium's dihalides, Pu₂Cl₅ and Pu₂Br₅ 50 to 150 meV per atom below mixtures of the metal and the trihalide. That is doubtful, since a study of the phase diagram of Pu and PuCl₃ found no lower chloride (Los Alamos report LADC-5728).", "The moments on plutonium are the spins alone, without the orbital moment, which opposes the spin and is usually as large or larger. The real moments on plutonium, and their order, may be quite different, and in many such metals they vanish. With five 5f electrons plutonium's real moment is about 1 μB at most, and with six it is zero, so a larger spin here doesn't mean a larger real moment.", "Without a U, r²SCAN+rVV10 can turn an insulating oxide or halide with moments into a metal.", "r²SCAN+rVV10 can give a metal moments that are too large, or that the real one lacks, and can choose the wrong order."], "caution": "Some of these results are doubtful; see the notes after them.", "structure": {"cell": {"a": 3.904, "c": 13.871}, "sites": [["Pu", "2b", "1/3", "2/3", 0], ["Br", "2a", 0, 0, 0.1376], ["Br", "2b", "1/3", "2/3", 0.3625]], "relaxed_in": "r²SCAN+rVV10", "starting_structure": "a calculated one from the Alexandria database"}, "values": {"magnetic_order": "ferromagnetic", "kind_of_order_is_decided_in_this_method": false, "net_moment_μB_per_formula_unit": 6.0, "magnetisation_T": 0.76, "site_moments_μB": {"Pu": 5.24}, "spin_polarisation_at_fermi_level_percent": 100, "whole_band_gap_of_the_insulating_spin_eV": 4.38, "with_spin_orbit": {"sizes_of_spin_moments_μB": {"Pu": 5.05}, "net_spin_moment_μB_per_formula_unit": 5.86}, "without_it_on_the_same_k_points": {"sizes_of_spin_moments_μB": {"Pu": 5.24}, "net_spin_moment_μB_per_formula_unit": 6.0}, "list_of_orders": [{"order": "parallel spins", "energy_meV_per_magnetic_atom": 0}, {"order": "spins opposed in none of the Pu–Pu pairs at 3.90 Å and half at 7.29 Å", "energy_meV_per_magnetic_atom": 1.7}, {"order": "spins opposed in none of the Pu–Pu pairs at 3.90 Å and all at 7.29 Å", "energy_meV_per_magnetic_atom": 2.8}, {"order": "spins opposed in 2/3 of the Pu–Pu pairs at 3.90 Å and 1/3 at 7.29 Å", "energy_meV_per_magnetic_atom": 221}]}, "ground_state": {"method": "r²SCAN+rVV10", "program": "dft", "energy_above_hull_meV_per_atom": 38}, "notes_on_the_results": {"notes": ["By their coarse meshes of k-points, the list's energies can be several meV off.", "The crystal's relaxation began in space group Cmc2_1 with 6 atoms in the primitive cell, and ended within 0.03 Å of the higher symmetry of space group P6_3mc.", "The magnetic order is undecided, since the lowest states are too close to rank with confidence. One of them has opposed spins and no net moment, and the values are for another.", "This is the lowest state found from eight collinear starts. The list's distances and energies, per Pu, are from rougher runs with fewer k-points, on the structure relaxed from parallel spins. With the two compared states relaxed and with the full k-points, the best other state lies 1.5 meV per Pu higher. The list leaves out further states, from +221 up.", "It is a half-metal, with its gap in the minority spin. DFT can miss strong correlation in the 5f bands of plutonium, so the real states at the Fermi level may be quite different.", "Spin–orbit coupling takes the ground state's density of states at the Fermi level from 0.40 to 0.14 per eV per atom."]}}